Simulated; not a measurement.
{"formula": "FeNi5Al4", "space_group": "P4/mmm", "property": "electric field gradients and quadrupole couplings", "method": {"name": "r²SCAN", "program": "our DFT code", "known_error": "In our tests on 74 crystals, none a known magnet or with a U, 83 quadrupole couplings lay typically 10% from the measured ones, but small ones can be far off, and in four salts with nearly degenerate d orbitals Fe's Mössbauer splittings were mostly 1.6 to 3 times too large."}, "notes": ["The gradients are for atoms at rest. Vzz is the tensor's principal value of largest size. A coupling is the size of eQVzz/h, for the isotope's tabulated quadrupole moment Q (Stone, IAEA, INDC(NDS)-0833, 2021). A site's number counts its element's sites in the structure's order.", "The gradients are those of the magnetic state, whose order, uneven filling of the orbitals or slight distortion can give a site a gradient or an asymmetry that the structure's symmetry forbids. Where it makes a site's atoms differ, the largest is given. An NQR line leaves out the hyperfine field of that order, which would split it.", "The remaining notes are on the crystal's structure and ground state.", "r²SCAN puts the magnetic metals Cr, Fe and Co too low in energy beside many of their compounds, so one that has been made can seem unstable, most of all where that element is among its competing phases.", "r²SCAN can give a metal moments that are too large, or that the real one lacks, and can choose the wrong order."], "caution": "Some of these results are doubtful; see the notes after them.", "values": {"sites": {"Fe": {"Vzz_1e21_V_per_m2": -1.04, "asymmetry": 0.0}, "Ni1": {"Vzz_1e21_V_per_m2": null}, "Ni2": {"Vzz_1e21_V_per_m2": 0.45, "asymmetry": 0.0, "isotope": "61Ni", "quadrupole_coupling_size_MHz": 1.75, "highest_NQR_line_MHz": 0.877}, "Ni3": {"Vzz_1e21_V_per_m2": -0.05, "asymmetry": 0.0, "isotope": "61Ni", "quadrupole_coupling_size_MHz": 0.193, "highest_NQR_line_MHz": 0.097}, "Al1": {"Vzz_1e21_V_per_m2": -0.28, "asymmetry": 0.0, "Vzz_axis": "along c", "isotope": "27Al", "quadrupole_coupling_size_MHz": 0.993, "highest_NQR_line_MHz": 0.298}, "Al2": {"Vzz_1e21_V_per_m2": 0.01}}}, "structure": {"cell": {"a": 2.858, "c": 14.325}, "sites": [["Fe", "1a", 0, 0, 0], ["Ni", "1d", 0.5, 0.5, 0.5], ["Ni", "2h", 0.5, 0.5, 0.0985], ["Ni", "2h", 0.5, 0.5, 0.2997], ["Al", "2g", 0, 0, 0.199], ["Al", "2g", 0, 0, 0.3997]], "relaxed_in": "r²SCAN", "starting_structure": "a calculated one from the Alexandria database"}, "ground_state": {"method": "r²SCAN", "program": "our DFT code", "energy_above_hull_meV_per_atom": 32, "magnetic_order": "ferromagnetic", "kind_of_order_is_decided_in_this_method": false}, "notes_on_the_results": {"notes": ["In 10²¹ V/m², Vzz comes out as −0.02 (asymmetry 0.00) at Ni1. That isn't given as a value, since it changes much with the k-points.", "At Al2, a coarser mesh of k-points changes the gradient by 51%.", "By Löwdin's projections, Al1's p orbital along the axis of Vzz holds 0.92 electrons, and the two across it 0.83 each on average; Al2's p orbital along the axis of Vzz holds 0.83 electrons, and the two across it 0.82 each on average. These counts move charge from anions to cations, so they compare only between sites with like neighbours, and to about 0.03 electron. In our tests an imbalance of under 0.2 electron followed the gradient poorly.", "The gradient at Ni2 and Ni3 is less sure than the known error says. In our repeats of gradients over 0.3 × 10²¹ V/m² that passed our other checks, our DFT code's and VASP's sizes differed by over a quarter at 17 of 48 sites of Ni and 12 of 44 of Ir, against 4% of all others.", "At Fe, Ni2 and Ni3, a coarser mesh of k-points may change the gradient by up to a quarter, or by 0.04 × 10²¹ V/m² where it is small.", "At Al2 the asymmetry comes out as 0.00, with Vzz along c, and 27Al's coupling and highest NQR line as 0.042 and 0.013 MHz. Only Vzz is given as a value, and it shows only that the gradient is near zero, since in a metal so small a one may be mostly the k-mesh's noise.", "The remaining notes are on the crystal's structure and ground state.", "The magnetic order is undecided, since the lowest states are too close to rank with confidence."]}, "run_times": {"this_property": ["Our DFT code, r²SCAN single point with electric field gradients, 2 runs (10 atoms, spin-polarised): 35 s (1,536 k-points) and 63 s (3,136 k-points) on 16 vCPUs (AMD EPYC).", "Our DFT code, r²SCAN single point (10 atoms, 784 k-points, spin-polarised): 1.8 min on 4 vCPUs (AMD EPYC).", "Together these used 33 vCPU-minutes."]}}